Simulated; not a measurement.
{"formula": "Ga2SiTe", "space_group": "I-42d", "property": "surface energy and band edges", "of": {"face": "(1 0 1)", "termination": "half a plane of Ga, with Te at 0.66 Å beneath it as cut"}, "method": {"name": "r²SCAN+rVV10 on a slab, with HSE06 for the band edges that are marked so", "program": "dft", "known_error": "In our tests on ten faces, ionisation energies were on average 0.4 eV off in HSE06 and 0.8 in r²SCAN, and up to 1.1 and 1.7 too low (MgO), and seven faces' affinities 0.3 and 0.4 eV off on average, and up to 0.9 and 1.2; the surface energy is untested."}, "notes": ["The band edges are the crystal's own, and leave out the face's states in the gap.", "The cut leaves half of one plane on each side, and a face that ends in a whole plane can have very different values.", "The cut breaks 7.7 Ga–Te (2.73 Å) and 2.6 Ga–Si (2.39 Å) bonds per nm², for the two new faces together.", "The slab is bare and stoichiometric. A learned potential (PET-OMat) chose its cut and starting positions, from which r²SCAN+rVV10 relaxed it, with its middle held. A reconstruction may have been missed.", "The remaining notes are on the crystal's structure and ground state.", "Without spin–orbit coupling, a narrow gap in r²SCAN+rVV10 of a compound of Sb, Te, Hg or Tl can be too wide as well as too narrow.", "With spin–orbit coupling a gap in r²SCAN+rVV10 is usually too narrow, so it needn't be nearer the real one than the gap without."], "caution": "Some of these results are doubtful; see the notes after them.", "values": {"surface_energy_J_per_m2": 0.85, "ionisation_energy_eV": 4.75, "electron_affinity_eV": 3.71, "ionisation_energy_hse06_eV": 4.88, "electron_affinity_hse06_eV": 3.46, "gap_at_face_eV": 0.8, "empty_surface_states_below_conduction_bottom_eV": 0.24, "tensile_surface_stress_averaged_over_directions_N_per_m": 1.3, "outer_atoms_move_out_from_slab_middle_A": {"Ga": -0.86}}, "structure": {"cell": {"a": 5.882, "c": 11.786}, "sites": [["Ga", "8d", 0.2003, 0.25, 0.125], ["Si", "4a", 0, 0, 0], ["Te", "4b", 0, 0, 0.5]], "relaxed_in": "r²SCAN+rVV10", "starting_structure": "a calculated one from the Alexandria database", "slab": {"atoms": 64, "thickness_A": 21.1, "surface_cell": {"a": 5.88, "b": 13.17, "gamma": 90.0}}}, "ground_state": {"method": "r²SCAN+rVV10", "program": "dft", "energy_above_hull_meV_per_atom": 28, "magnetic_order": "none"}, "notes_on_the_results": {"notes": ["Relaxing forms new Ga–Ga bonds of 2.54 Å.", "It moves Te atoms by up to 1.5 Å, so the values are of a face that has rearranged, and may no longer end as it was cut.", "The values leave out spin–orbit coupling, which takes the crystal's gap from 1.04 to 0.90 eV, and can move both band edges.", "Another cut of this face, which the learned potential puts about as low or lower, wasn't calculated to the end or failed a check."]}, "run_times": {"this_property": ["The learned potential PET-OMat, first guess at the structure, which DFT may not use (8 atoms): 8 s on 4 vCPUs (AMD EPYC).", "The learned potential PET-OMat, screening and relaxations of candidate slabs, 3 runs (at most 128 atoms): from 69 s (1 face) to 6.9 min (13 faces) on 16 vCPUs, summing to 9.5 min.", "r²SCAN+rVV10 relaxation in a fixed cell (24 atoms, 9 k-points, cell with vacuum, 5 steps): 4 s on one H100 GPU.", "r²SCAN+rVV10 relaxation in a fixed cell (40 atoms, 16 k-points, cell with vacuum, 6 steps): 2.8 min on 16 vCPUs (Intel Xeon).", "r²SCAN+rVV10 single point, 4 runs: from 10 s (8 atoms, 150 k-points) to 1.7 min (40 atoms, 16 k-points, cell with vacuum) on 4 vCPUs, summing to 2.9 min.", "r²SCAN+rVV10 single point (16 atoms, 105 k-points): 3 s on one H100 GPU.", "r²SCAN+rVV10 single point with band energies, 3 runs (cell with vacuum): from 48 s (32 atoms, 25 k-points, bands at 28 k-points) to 2.3 min (64 atoms, 15 k-points, bands at 18 k-points) on 16 vCPUs (AMD EPYC), summing to 4.1 min.", "r²SCAN+rVV10 single point with band energies (8 atoms, 75 k-points, bands at 1 k-point): 8 s on 4 vCPUs (Intel Xeon Platinum 8488C).", "HSE06 single point with band energies (8 atoms, 75 k-points, bands at 4 k-points): 20 s on 16 vCPUs (AMD EPYC).", "r²SCAN+rVV10 single point, 5 runs: from 12 s (8 atoms, 60 k-points) to 31 s (24 atoms, 9 k-points, cell with vacuum) on 4 vCPUs, summing to 1.8 min.", "r²SCAN+rVV10 single point, 11 runs: from 16 s (24 atoms, 25 k-points, cell with vacuum) to 2.7 min (64 atoms, 49 k-points, cell with vacuum) on 16 vCPUs (AMD EPYC), summing to 9.2 min.", "HSE06 single point, 3 runs (cell with vacuum): from 40 s (24 atoms, 9 k-points) to 3.0 min (48 atoms, 6 k-points) on 16 vCPUs (AMD EPYC), summing to 4.8 min.", "r²SCAN+rVV10 relaxation in a fixed cell, 4 runs (cell with vacuum): from 18 s (24 atoms, 9 k-points, 5 steps) to 68 s (48 atoms, 6 k-points, 10 steps) on 16 vCPUs (AMD EPYC), summing to 3.2 min.", "r²SCAN+rVV10 single point with band energies (8 atoms, 32 k-points, bands at 1 k-point): 4 s on 4 vCPUs (AMD EPYC 9R45).", "Together these used 9.4 vCPU-hours and 7 s of an H100.", "These runs were for 5 cuts of its faces together."]}}